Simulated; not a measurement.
{"formula": "Ba5Bi2", "space_group": "C2/c", "property": "relaxed structure and formation energy", "method": {"name": "r²SCAN+rVV10", "program": "our DFT code", "known_error": "On compounds with a large volume per atom in our tests, it missed measured formation enthalpies by 0.06 eV per atom and volumes by 1.7% on average. Its competing phases and elements may have used any of our builds. Put on one zero, their energies agreed within 0.13 meV per atom in nine of ten, but about one magnetic run in fifty ended in another state."}, "notes": ["A learned potential took the relaxation's first steps, and DFT finished it. No distortion of lower symmetry was looked for, except any that an order of spins or orbitals brings, so the crystal may be unstable against one.", "The values with spin–orbit coupling rest on a further run, with no atom moved and the spins started along c. All the others leave it out. In our tests on six compounds, our DFT code and VASP differed by 0.01 eV per atom on average in the coupling's effect on the formation energy.", "The hull is built from a list of measured and predicted phases of these elements, in the same method. Most of those were relaxed by a learned potential and then loosely by DFT, which in a few left the potential's cell as it was.", "Without spin–orbit coupling, which lowers free atoms of Tl, Pb, Bi and Po, the cohesive energy is too high.", "A label such as Ba1 counts that element's sites, in the structure's order.", "The formation energy is relative to bcc Ba and rhombohedral Bi.", "Our list of phases has no other structure of this formula, so none was compared.", "Without spin–orbit coupling, the gap in r²SCAN+rVV10 of a compound of Pb, Bi or Po can be far wider than the real one, as it is in PbTe and Bi₂Te₃.", "r²SCAN+rVV10 can choose the wrong magnetic order, or give one to a crystal that really has none."], "caution": "Some of these results are doubtful; see the notes after them.", "structure": {"cell": {"a": 18.917, "b": 7.81, "c": 9.388, "beta": 97.6}, "sites": [["Ba", "4e", 0, 0.1076, 0.25], ["Ba", "8f", 0.0887, 0.385, 0.925], ["Ba", "8f", 0.2222, 0.0838, 0.3194], ["Bi", "8f", 0.1067, 0.1863, 0.5861]], "relaxed_in": "r²SCAN+rVV10", "before_relaxation": {"source": "a calculated one from the Alexandria database", "space_group": "C2/c", "cell": {"a": 19.19, "b": 7.87, "c": 9.504, "beta": 97.46}, "sites": [["Ba", "4e", 0, 0.1017, 0.25], ["Ba", "8f", 0.0904, 0.3827, 0.9242], ["Ba", "8f", 0.2207, 0.0795, 0.3193], ["Bi", "8f", 0.1057, 0.1921, 0.5831]]}}, "values": {"formation_energy_eV_per_atom": -0.853, "energy_above_hull_meV_per_atom": 27, "cohesive_energy_eV_per_atom": 3.17, "band_gap_eV": 0.14, "gap_is_direct": false, "least_direct_gap_eV": 0.16, "density_g_per_cm3": 5.34, "volume_Å3_per_atom": 49.1, "magnetic_order": "ferrimagnetic", "kind_of_order_is_decided_in_this_method": false, "net_moment_μB_per_formula_unit": 0.0, "formation_energy_with_spin_orbit_eV_per_atom": -0.842, "band_gap_with_spin_orbit_eV": 0.12, "dimensions_of_bonding": 3, "is_polar": false, "nearest_neighbours_Å": {"Ba–Bi": 3.54}, "neighbours": {"Ba1": "4 Bi (2 at 3.54 and 2 at 3.57 Å) and 8 Ba at 4.17 to 4.53 Å", "Ba2": "3 Bi (1 at 3.60, 1 at 3.67 and 1 at 4.00 Å) and 8 Ba at 4.21 to 4.63 Å [1 more Bi at 4.71 Å]", "Ba3": "3 Bi (1 at 3.57, 1 at 3.62 and 1 at 3.71 Å) and 7 Ba at 4.17 to 4.63 Å", "Bi": "8 Ba at 3.54 to 4.00 Å [1 more Ba at 4.71 Å]"}, "lowest_mixture_of_other_formulas": [{"formula": "Ba5Bi3", "space_group": "P6_3/mcm", "share_of_atoms": 0.762, "formation_energy_eV_per_atom": -1.155, "structure_is_from": "the Materials Project"}, {"formula": "Ba", "share_of_atoms": 0.238}], "energy_above_that_mixture_meV_per_atom": 27}, "notes_on_the_results": {"notes": ["The relaxed crystal is itself among the listed phases, one from Alexandria.", "The magnetic order is undecided, since a rougher run with opposed spins, which are slight within the atomic spheres, ended near or below parallel spins and wasn't followed up.", "In its magnetic order, a distortion shifts atoms by up to 0.04 Å, which is averaged out in the structure that is given.", "The band gap is indirect, from a point near k = (0.06, 0.17, −0.28) to a point near k = (0.04, 0.29, −0.04). At their nearest, the two edges' k-points lie 0.19 Å⁻¹ apart. Both edges of the gap belong to the spin of the positive moments. The least direct gap within one spin lies at a point near k = (0.22, 0, −0.44). Here k is in the reciprocal axes of the conventional cell.", "Spin–orbit coupling changes the gap by at most a third, and on average narrows the direct gaps by under a third of the least one, so the bands are taken not to be inverted by it."]}, "run_times": {"relaxation_and_ground_state": ["The learned potential PET-MAD, first guess at the structure, which DFT may not use (14 atoms): 14 s on 4 vCPUs (AMD EPYC).", "Our DFT code, r²SCAN+rVV10 single point (14 atoms, 15 k-points, spin-polarised): 28 s on 4 vCPUs (AMD EPYC).", "Our DFT code, r²SCAN+rVV10 single point, 54 runs (light settings): from 8 s (14 atoms, 50 k-points) to 72 s (14 atoms, 50 k-points, spin-polarised) on 16 vCPUs (AMD EPYC), summing to 38 min.", "Our DFT code, r²SCAN+rVV10 relaxation, 10 runs (spin-polarised): from 34 s (14 atoms, 160 k-points, 2 steps) to 2.0 min (28 atoms, 32 k-points, 6 steps) on 16 vCPUs (AMD EPYC), summing to 11 min.", "Our DFT code, r²SCAN+rVV10 relaxation, 3 runs (14 atoms, spin-polarised): from 9.3 min (60 k-points, 2 steps) to 33 min (64 k-points, 12 steps) on 32 vCPUs (AMD EPYC), summing to 58 min.", "Our DFT code, r²SCAN+rVV10 single point with band energies, 4 runs (14 atoms, spin-polarised): from 29 s (24 k-points, bands at 19 k-points) to 2.0 min (160 k-points, bands at 79 k-points) on 16 vCPUs (AMD EPYC), summing to 5.8 min.", "Our DFT code, r²SCAN+rVV10+SOC single point with band energies, 2 runs (14 atoms, 24 k-points): 99 s (bands at 19 k-points) and 1.8 min (with a search for the band edges over many further k-points) on 16 vCPUs (AMD EPYC).", "Together these used 47 vCPU-hours."]}}